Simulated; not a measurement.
{"formula": "PbGe(PO4)2", "space_group": "C2/c", "property": "effective masses", "method": {"name": "r²SCAN without spin–orbit coupling or phonons, as the bare bands' conductivity masses, averaged over each edge's carriers at 300 K", "program": "The DFT code and BoltzTraP2 26.3.1", "known_error": "Without spin–orbit coupling, masses in compounds of Tl, Pb, Bi, Po or At can be far off, and in our tests on two lead chalcogenides were about four times the measured ones or more."}, "notes": ["A carrier's mass is the harmonic mean over directions.", "The distance to the next band is the least at one k-point, among the states within 0.1 eV of the edge.", "Spin–orbit coupling on its heavy atoms can change the masses markedly.", "Coordinates of k are in the reciprocal axes of the conventional cell.", "The remaining notes are on the crystal's structure and ground state.", "The gap in r²SCAN is typically 20 to 30% too narrow, by our tests.", "With spin–orbit coupling a gap in r²SCAN is usually too narrow, so it needn't be nearer the real one than the gap without."], "structure": {"cell": {"a": 16.518, "b": 5.065, "c": 7.979, "beta": 115.11}, "sites": [["Pb", "4e", 0, 0.673, 0.25], ["Ge", "4c", 0.25, 0.25, 0], ["P", "8f", 0.1494, 0.2395, 0.2649], ["O", "8f", 0.0554, 0.2852, 0.1173], ["O", "8f", 0.1515, 0.0272, 0.8641], ["O", "8f", 0.1694, 0.4643, 0.4105], ["O", "8f", 0.2234, 0.2309, 0.1996]], "relaxed_in": "r²SCAN", "starting_structure": "a calculated one from the Materials Cloud three-dimensional crystals database, as copied in the data set Massive Atomic Diversity"}, "values": {"electron_mass_mₑ": 0.58, "electron_masses_by_direction_mₑ": {"at 10° from a": 0.5, "along b": 0.51, "at 10° from the normal to the ab plane": 0.79}, "electron_density_of_states_mass_mₑ": 0.57, "effective_density_of_conduction_states_at_300_K_per_cm3": 1.1e+19, "conduction_bottom_at": "zone-boundary point k = (1, 0, 0)", "distance_to_the_next_conduction_band_eV": 0.4, "hole_mass_mₑ": 2.3, "hole_masses_by_direction_mₑ": {"at 23° from the normal to the ab plane": 1.4, "along b": 2.5, "at 3° from [10−1]": 4.7}, "hole_density_of_states_mass_mₑ": 2.4, "effective_density_of_valence_states_at_300_K_per_cm3": 9.1e+19, "valence_top_at": "zone-boundary point k = (1, 0, 0)", "distance_to_the_next_valence_band_eV": 0.17}, "ground_state": {"method": "r²SCAN", "program": "dft", "energy_above_hull_meV_per_atom": 0, "magnetic_order": "none"}, "run_times": {"this_property": ["r²SCAN single point with band energies, 5 runs (24 atoms, 36 k-points): from 12 s (bands at 59 k-points) to 24 s (bands at 320 k-points) on 16 vCPUs (AMD EPYC), summing to 90 s.", "BoltzTraP2, band interpolation and Boltzmann transport (24 atoms, 5 bands, 411 irreducible k-points): 5 s on 4 vCPUs (Intel Xeon).", "Together these used 24 vCPU-minutes."]}}